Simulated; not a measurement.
{"formula": "SnGeSi2", "space_group": "I-42d", "property": "Seebeck coefficient against doping and temperature", "of": {"carriers": "holes"}, "method": {"name": "Boltzmann equation at a constant relaxation time, on r²SCAN's bands with spin–orbit coupling", "program": "The DFT code and BoltzTraP2 26.3.1", "known_error": "In our tests on 18 doped crystals with gaps under 1 eV in r²SCAN, it missed 76 measured coefficients by 24 μV/K in the median, and nine in ten by under 100."}, "notes": ["BoltzTraP2 interpolated the bands from 378 k-points that symmetry leaves distinct, and misses further points near the edges by about 2 meV.", "Each mass is that of one parabolic band with as many holes and the same conductivity or Seebeck coefficient. Those are of the holes alone, and count the undoped crystal's own among them.", "The values without an axis are for grains of all orientations side by side.", "While one sign of carrier conducts, the coefficient depends on how the relaxation time changes with energy, and not on its length. The second set of values has scattering in proportion to the density of states, which in doped crystals missed measurements by more, nearly always falling short, and sometimes had the wrong sign.", "Doping only moves the Fermi level in the static crystal's bands, which is crude at 10²¹ per cm³. Phonon drag and polarons are left out, and whether the crystal can be so doped or so heated isn't calculated."], "caution": "Some of these results are doubtful; see the notes after them.", "values": {"net_doping_per_cm3": [1e+18, 1e+19, 1e+20, 1e+21], "seebeck_coefficient_microvolt_per_K": {"300 K": [409, 223, 92, 31], "600 K": [524, 334, 166, 61], "900 K": [181, 390, 222, 87]}, "seebeck_coefficient_with_scattering_by_density_of_states_microvolt_per_K": {"300 K": [333, 153, 44, 15], "600 K": [439, 250, 96, 30], "900 K": [269, 308, 143, 45]}, "seebeck_coefficient_by_axis_microvolt_per_K": {"a": {"300 K": [409, 222, 92, 32], "600 K": [523, 334, 166, 61], "900 K": [145, 388, 222, 88]}, "c": {"300 K": [410, 223, 92, 30], "600 K": [526, 334, 166, 60], "900 K": [261, 393, 221, 86]}}, "conductivity_over_relaxation_time_1e18_per_ohm_m_s": {"300 K": [0.095, 0.93, 8.5, 74], "600 K": [0.088, 0.86, 8.3, 74], "900 K": [0.2, 0.84, 8.0, 73]}, "conductivity_over_relaxation_time_by_axis_1e18_per_ohm_m_s": {"a": {"300 K": [0.094, 0.92, 8.4, 74], "600 K": [0.087, 0.85, 8.2, 73], "900 K": [0.2, 0.83, 7.9, 72]}, "c": {"300 K": [0.097, 0.95, 8.7, 75], "600 K": [0.089, 0.88, 8.4, 75], "900 K": [0.18, 0.86, 8.2, 73]}}, "undoped_seebeck_coefficient_microvolt_per_K": {"600 K": -56, "900 K": -51}, "undoped_seebeck_coefficient_with_scattering_by_density_of_states_microvolt_per_K": {"600 K": 126, "900 K": 122}, "undoped_seebeck_coefficient_by_axis_microvolt_per_K": {"a": {"600 K": -126, "900 K": -91}, "c": {"600 K": 135, "900 K": 48}}, "undoped_conductivity_over_relaxation_time_1e18_per_ohm_m_s": {"600 K": 0.0094, "900 K": 0.18}, "undoped_conductivity_over_relaxation_time_by_axis_1e18_per_ohm_m_s": {"a": {"600 K": 0.01, "900 K": 0.19}, "c": {"600 K": 0.0076, "900 K": 0.16}}, "undoped_carriers_of_each_sign_per_cm3": {"600 K": 5.2e+16, "900 K": 1.1e+18}, "fermi_level_below_the_valence_band_top_eV": {"300 K": [-0.05, 0.02, 0.13, 0.44], "600 K": [-0.17, -0.05, 0.11, 0.43], "900 K": [-0.28, -0.14, 0.07, 0.42]}, "conductivity_mass_in_electron_masses": {"300 K": [0.3, 0.3, 0.33, 0.38], "600 K": [0.32, 0.33, 0.34, 0.38], "900 K": [0.34, 0.34, 0.35, 0.39]}, "seebeck_mass_in_electron_masses": {"300 K": [0.52, 0.54, 0.7, 1.0], "600 K": [0.66, 0.67, 0.77, 1.0], "900 K": [0.77, 0.78, 0.83, 1.0]}, "highest_power_factor_over_relaxation_time_1e10_W_per_m_K2_s": {"300 K": 7.9, "600 K": 28, "900 K": 57}, "doping_at_that_power_factor_per_cm3": {"300 K": 4e+20, "600 K": 6e+20, "900 K": 7e+20}, "seebeck_coefficient_at_that_power_factor_microvolt_per_K": {"300 K": 48, "600 K": 81, "900 K": 106}, "with_a_coefficient_of_at_least_100_microvolt_per_K": {"highest_power_factor_over_relaxation_time_1e10_W_per_m_K2_s": {"300 K": 7.0, "600 K": 28}, "doping_at_that_power_factor_per_cm3": {"300 K": 8e+19, "600 K": 4e+20}, "seebeck_coefficient_at_that_power_factor_microvolt_per_K": {"300 K": 102, "600 K": 100}}, "gap_of_these_bands_eV": 0.67}, "structure": {"cell": {"a": 5.788, "c": 11.509}, "sites": [["Sn", "4a", 0, 0, 0], ["Ge", "4b", 0, 0, 0.5], ["Si", "8d", 0.2765, 0.25, 0.125]], "relaxed_in": "r²SCAN", "starting_structure": "a calculated one from the Alexandria database"}, "ground_state": {"method": "r²SCAN", "program": "dft", "energy_above_hull_meV_per_atom": 99, "magnetic_order": "none"}, "notes_on_the_results": {"notes": ["The undoped crystal's own electrons and holes change the coefficient by 10 μV/K or more up to 10¹⁹ per cm³ at 900 K, and the second set's often at heavier doping and lower temperature too. Those values hang on the gap, and on giving electrons and holes the same relaxation time. r²SCAN usually makes a gap too narrow. HSE06 gives these bands a gap of 0.97 eV.", "The bands have a gap of 0.67 eV, against a gap of 0.74 eV without spin–orbit coupling.", "Within 0.3 eV of their top, the valence bands have maxima at Γ (one valley, shared by 2 bands) and at Γ (one valley, 0.25 eV lower).", "The undoped values hang on the gap, and the coefficient above all on the assumption that electrons and holes have the same relaxation time. At 600 and 900 K the two sets disagree even in its sign, so the bands alone don't settle it. At 600 K they hold only for a perfect crystal, since a real one's defects can outnumber so few carriers. At 300 K the gap is too wide for the sums to give them.", "The highest power factor is sought among the dopings of 10¹⁷ to 10²¹ per cm³ that give the coefficient the carriers' own sign, and leave the Fermi level within 0.5 eV of the gap. At 300 and 600 K its coefficient is under 100 μV/K in size, so the carriers' own conduction of heat would leave a poor thermoelectric.", "The remaining notes are on the crystal's structure and ground state.", "At its size, the gap in r²SCAN is typically 20 to 40% too narrow, by our tests, and can be under half the real one."]}, "run_times": {"this_property": ["r²SCAN+SOC single point with band energies, 4 runs (8 atoms, 5×5×5 k-mesh): from 35 s (bands at 27 k-points) to 1.9 min (bands at 201 k-points) on 4 vCPUs (Intel Xeon), summing to 5.5 min.", "BoltzTraP2, band interpolation and Boltzmann transport (8 atoms, 18 bands, 378 irreducible k-points): 11 s on 4 vCPUs (AMD EPYC).", "BoltzTraP2, band interpolation and search for valleys (8 atoms, 18 bands, 378 irreducible k-points): 16 s on 4 vCPUs (Intel Xeon).", "Together these used 24 vCPU-minutes."]}}